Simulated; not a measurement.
{"material": "amorphous SiO₂/largely crystalline HfO₂ with an oxide layer of 75% W and 25% Nb", "family": "dipole layers between amorphous silica and largely crystalline hafnia", "design": {"dopant": "W", "codopant": "Nb", "share": 25}, "added_cations_1e14_per_cm2": {"Nb": 1.81, "W": 5.44}, "method": "Learned potentials made this structure. NEP89 quenched the two films, and PET-MAD relaxed them, and then, with every mass set to 25 u, melted the middle of the stack at 5000 K, held it at 3200 K for 4.5 ps, cooled it to 1400 K in 9 ps and then to 100 K, and relaxed it. r²SCAN at 500 eV (PAW, Γ point, dipole correction) then relaxed it for up to 12 steps, towards 0.12 eV/Å. Atoms tagged 0 stayed where the potentials put them, and those tagged 2 moved as one body. The undoped stacks' and crystalline oxides' values were calculated beforehand in the DFT code, with the same PAW files. A threshold shift is the vacuum step of a blank, which is the same stack with a layer of HfO₂, less this stack's.", "check_against_measurements": "This method missed its check: for six elements, differences between mean shifts were 0.32 V off, where 0.25 was allowed and predicting no change gives 0.44. That supports a large change's direction, and not its size. The other quantities are unchecked. No measured shift was compared for Nb. No measured shift was compared for W.", "limits": "There is no silicon channel, gate metal or fixed charge, and the layer was put at the interface by hand. The potentials have no explicit long-range electrostatics. PET-MAD's energies favour large dipoles more than r²SCAN's do, so it probably exaggerates differences between layers. The slab's free faces can set its gap. The melt's height is fixed by an assumed volume for each oxide, which the added thickness mostly repeats.", "note": "This is one small glass. Its step scatters from glass to glass by 0.6 to 1.2 V, depending on the layer, so only the mean of many is a prediction. A state's shares are as the DFT code divides it among the atoms, and another division would give other shares.", "zero_of_the_shifts": "The blank only adds HfO₂ to HfO₂, which should shift nothing, yet its vacuum step lies 0.26 ± 0.05 V from that of the stack with no layer, for an unknown cause. So the zero of these shifts is unsure by about that much, and those from the blank were mostly more negative than the measured ones. This layer's mean shift is negative from the blank and positive from the stack with no layer, so the calculation doesn't show which way it moves a threshold.", "threshold_shift_of_all_cells_V": {"mean": -0.154, "standard_error": 0.077, "cells": 127, "mean_from_the_stack_with_no_layer": 0.11}, "r2SCAN": {"vacuum_step_hafnia_less_silica_eV": -3.969, "slab_gap_eV": 0.525, "highest_filled_state_shares": {"O": 0.95, "Si": 0.05, "Hf": 0.0, "W": 0.0, "Nb": 0.0}, "lowest_empty_state_shares": {"O": 0.37, "Si": 0.0, "Hf": 0.01, "W": 0.58, "Nb": 0.04}, "threshold_shift_V": 2.993, "largest_force_left_eV_per_angstrom": 0.098, "dopants": {"Nb": {"effective_coordination_number": 3.9, "oxygen_bond_angstrom": 1.897, "share_of_its_oxygens_on_Si": 0.22, "share_of_its_oxygens_on_Hf": 0.22}, "W": {"effective_coordination_number": 4.3, "oxygen_bond_angstrom": 1.829, "share_of_its_oxygens_on_Si": 0.04, "share_of_its_oxygens_on_Hf": 0.4}}, "Si_O_Si_bridges": 47, "oxygens_on_one_Si": 3, "O_O_bonds": 0}, "structure_from_the_learned_potentials": {"cell_angstrom": [10.5, 10.5, 31.0], "elements": "O O O O O O Si O Si Si Si O O O O O Si Si Si O O O O O O Si Si Si O O O Si O O O O Si O O O O Si O O O O Si Si O O Si Si O O Si O O O O O Si Si Si Si O O O Si O O O Si O O Hf O O Hf O Hf O O O Hf O Hf O O O O Hf O Hf Hf Hf Hf O O O O O O Hf O O O Hf O Hf O O O O Hf O O Hf Hf O O O Hf O O Hf O Hf O O O Hf Hf O O O Hf Hf O O O O Hf O O W Nb W O O O O W O O Nb O W O W O O O O O O O O O O O O O O W O", "tags": "1011100110110100010100100110001000010111100100001000111100111110010101012111221222212211122121112112112221111211222212122112211221112212211122211111111111111111111111111111111", "positions_angstrom": [[7.739, 2.635, 9.998], [5.072, 6.774, 6.68], [5.594, 5.954, 10.113], [8.274, 4.418, 11.98], [1.303, 8.291, 12.011], [7.881, 7.636, 6.343], [1.552, 8.604, 6.686], [5.97, 8.232, 11.222], [4.035, 5.451, 10.036], [4.148, 9.952, 6.518], [8.301, 0.2, 11.901], [3.078, 6.333, 10.971], [2.979, 3.093, 6.587], [3.773, 1.962, 12.55], [3.766, 5.393, 8.41], [9.77, 1.144, 8.775], [4.413, 2.364, 6.819], [5.8, 9.071, 12.588], [8.202, 1.289, 9.179], [3.988, 3.916, 10.627], [1.189, 4.68, 8.169], [5.832, 3.13, 6.511], [1.845, 0.257, 12.322], [2.469, 7.542, 7.55], [9.342, 5.638, 5.622], [1.472, 6.709, 11.619], [3.418, 0.493, 12.032], [9.357, 4.074, 6.069], [6.7, 7.83, 8.535], [0.802, 9.751, 7.549], [0.993, 6.716, 9.991], [0.252, 5.694, 9.03], [4.373, 0.968, 5.971], [9.897, 6.681, 8.03], [2.63, 5.498, 6.087], [8.071, 6.74, 10.688], [3.447, 0.871, 8.972], [8.279, 1.762, 12.34], [0.651, 9.882, 10.11], [6.032, 3.152, 12.053], [10.405, 6.057, 12.078], [7.42, 2.819, 6.791], [1.883, 1.278, 8.789], [3.765, 5.746, 15.313], [0.444, 3.66, 5.981], [4.423, 2.023, 8.407], [1.805, 4.212, 6.712], [0.62, 0.262, 8.788], [7.132, 9.96, 12.743], [3.784, 10.035, 8.111], [9.432, 7.019, 6.49], [6.34, 7.835, 6.957], [4.403, 9.881, 12.682], [9.717, 4.811, 9.889], [6.62, 7.203, 10.098], [1.549, 4.611, 14.849], [8.34, 2.939, 5.383], [7.462, 1.465, 7.724], [5.952, 10.219, 15.973], [3.778, 0.466, 10.469], [4.435, 3.358, 12.085], [9.132, 5.563, 11.211], [2.843, 5.287, 14.034], [3.541, 6.37, 7.135], [8.438, 3.956, 7.467], [7.941, 0.092, 10.277], [2.795, 9.296, 5.813], [7.573, 3.023, 11.582], [5.598, 9.187, 6.393], [9.743, 10.061, 12.268], [0.24, 7.899, 5.946], [0.733, 9.723, 11.704], [7.775, 3.053, 23.599], [2.271, 1.336, 17.667], [2.26, 6.544, 21.485], [8.841, 8.294, 21.957], [7.774, 10.054, 23.6], [3.936, 1.299, 24.096], [7.45, 1.861, 17.48], [1.271, 6.548, 25.192], [7.818, 1.301, 25.556], [10.303, 6.55, 23.798], [10.302, 3.05, 23.8], [7.451, 3.122, 21.53], [2.566, 4.799, 25.568], [1.271, 3.048, 25.192], [1.173, 8.489, 21.416], [3.944, 10.056, 20.117], [8.944, 1.462, 21.862], [7.818, 4.801, 25.555], [6.525, 3.048, 25.186], [3.683, 8.198, 21.915], [9.188, 4.799, 24.084], [2.225, 3.05, 21.491], [4.918, 4.82, 20.183], [7.638, 10.1, 21.457], [0.125, 1.299, 25.612], [1.292, 9.746, 16.188], [9.247, 10.038, 20.129], [5.379, 1.298, 25.617], [0.316, 8.631, 18.331], [6.406, 1.249, 21.828], [1.271, 10.048, 25.192], [0.124, 4.8, 25.614], [2.525, 6.552, 23.61], [6.374, 4.898, 21.736], [10.182, 4.865, 20.304], [8.908, 4.704, 21.906], [4.986, 1.351, 20.344], [10.301, 10.048, 23.801], [9.925, 4.635, 18.207], [3.644, 1.364, 21.984], [5.049, 10.049, 23.804], [6.525, 6.548, 25.185], [2.566, 1.302, 25.569], [5.378, 8.298, 25.617], [4.753, 8.127, 19.798], [9.188, 1.299, 24.084], [1.225, 0.964, 21.188], [2.523, 3.053, 23.609], [7.776, 6.552, 23.599], [7.372, 6.666, 21.427], [8.799, 6.565, 20.028], [2.566, 8.301, 25.566], [3.938, 8.298, 24.095], [6.358, 8.526, 21.199], [10.079, 8.14, 20.216], [5.378, 4.798, 25.617], [7.817, 8.3, 25.554], [7.139, 4.656, 17.7], [2.556, 9.988, 21.565], [10.08, 1.431, 20.142], [0.124, 8.297, 25.614], [5.049, 3.048, 23.804], [1.957, 3.933, 17.642], [6.525, 10.047, 25.186], [9.189, 8.298, 24.084], [1.155, 4.818, 21.817], [8.653, 3.076, 19.731], [6.652, 0.181, 19.59], [5.05, 6.548, 23.803], [3.936, 4.798, 24.096], [2.523, 10.055, 23.61], [3.657, 4.674, 21.867], [5.241, 8.459, 15.872], [5.19, 4.923, 16.282], [0.331, 0.868, 16.477], [3.503, 8.451, 15.898], [6.289, 4.167, 15.226], [3.466, 2.876, 19.857], [6.042, 6.496, 19.806], [6.722, 0.093, 17.698], [9.256, 3.646, 16.151], [4.005, 3.052, 16.126], [0.686, 4.357, 16.449], [5.864, 6.878, 16.456], [8.395, 3.488, 17.742], [3.859, 4.352, 13.218], [1.646, 8.197, 17.211], [5.496, 8.964, 17.963], [0.898, 2.38, 15.745], [6.031, 3.079, 20.087], [2.956, 8.202, 18.373], [2.125, 6.373, 13.17], [0.834, 6.488, 19.984], [8.155, 9.706, 17.559], [10.063, 1.397, 18.058], [1.136, 6.565, 16.69], [5.694, 8.269, 14.086], [3.58, 6.443, 20.001], [4.9, 1.424, 18.191], [9.471, 0.531, 15.516], [4.58, 4.376, 18.15], [3.516, 2.595, 17.762], [0.723, 3.118, 20.104]]}, "structure_after_r2SCAN": {"cell_angstrom": [10.5, 10.5, 31.0], "elements": "O O O O O O Si O Si Si Si O O O O O Si Si Si O O O O O O Si Si Si O O O Si O O O O Si O O O O Si O O O O Si Si O O Si Si O O Si O O O O O Si Si Si Si O O O Si O O O Si O O Hf O O Hf O Hf O O O Hf O Hf O O O O Hf O Hf Hf Hf Hf O O O O O O Hf O O O Hf O Hf O O O O Hf O O Hf Hf O O O Hf O O Hf O Hf O O O Hf Hf O O O Hf Hf O O O O Hf O O W Nb W O O O O W O O Nb O W O W O O O O O O O O O O O O O O W O", "tags": "1011100110110100010100100110001000010111100100001000111100111110010101012111221222212211122121112112112221111211222212122112211221112212211122211111111111111111111111111111111", "positions_angstrom": [[7.814, 2.644, 9.996], [5.072, 6.774, 6.68], [5.594, 5.95, 10.134], [8.285, 4.4, 12.005], [1.345, 8.246, 12.026], [7.881, 7.636, 6.343], [1.552, 8.604, 6.686], [5.964, 8.293, 11.1], [4.052, 5.408, 10.014], [4.148, 9.952, 6.518], [8.355, 0.174, 11.884], [3.054, 6.208, 10.984], [2.979, 3.093, 6.587], [3.737, 1.996, 12.534], [3.766, 5.393, 8.41], [9.77, 1.144, 8.775], [4.413, 2.364, 6.819], [5.833, 9.088, 12.473], [8.202, 1.289, 9.179], [4.064, 3.845, 10.529], [1.189, 4.68, 8.169], [5.832, 3.13, 6.511], [1.877, 0.205, 12.361], [2.469, 7.542, 7.55], [9.342, 5.638, 5.622], [1.482, 6.663, 11.621], [3.432, 0.503, 12.032], [9.357, 4.074, 6.069], [6.7, 7.83, 8.535], [0.802, 9.751, 7.549], [0.979, 6.712, 10.007], [0.252, 5.694, 9.03], [4.373, 0.968, 5.971], [9.897, 6.681, 8.03], [2.63, 5.498, 6.087], [8.06, 6.728, 10.719], [3.447, 0.871, 8.972], [8.385, 1.733, 12.339], [0.694, 9.878, 10.115], [6.092, 2.969, 11.985], [10.423, 6.015, 12.112], [7.42, 2.819, 6.791], [1.883, 1.278, 8.789], [3.905, 5.49, 15.253], [0.444, 3.66, 5.981], [4.423, 2.023, 8.407], [1.805, 4.212, 6.712], [0.62, 0.262, 8.788], [7.173, 9.935, 12.725], [3.784, 10.035, 8.111], [9.432, 7.019, 6.49], [6.34, 7.835, 6.957], [4.47, 9.927, 12.69], [9.721, 4.812, 9.904], [6.628, 7.189, 10.065], [1.805, 4.248, 14.557], [8.34, 2.939, 5.383], [7.462, 1.465, 7.724], [6.105, 9.876, 15.713], [3.788, 0.471, 10.475], [4.527, 3.29, 11.969], [9.137, 5.554, 11.223], [3.02, 5.191, 13.889], [3.541, 6.37, 7.135], [8.438, 3.956, 7.467], [7.945, 0.091, 10.281], [2.795, 9.296, 5.813], [7.652, 2.981, 11.577], [5.598, 9.187, 6.393], [9.775, 9.994, 12.255], [0.24, 7.899, 5.946], [0.775, 9.678, 11.694], [7.908, 2.624, 23.256], [2.52, 0.918, 17.183], [2.404, 6.135, 21.13], [8.994, 7.86, 21.615], [7.907, 9.625, 23.257], [4.069, 0.87, 23.753], [7.669, 1.468, 17.168], [1.404, 6.12, 24.848], [7.951, 0.872, 25.213], [10.436, 6.122, 23.454], [10.435, 2.621, 23.456], [7.62, 2.696, 21.183], [2.698, 4.37, 25.224], [1.404, 2.62, 24.849], [1.329, 8.078, 21.034], [4.124, 9.642, 19.807], [9.1, 1.041, 21.528], [7.951, 4.372, 25.212], [6.658, 2.619, 24.843], [3.824, 7.776, 21.585], [9.321, 4.371, 23.741], [2.398, 2.624, 21.136], [5.091, 4.404, 19.855], [7.794, 9.679, 21.116], [0.258, 0.87, 25.269], [1.43, 9.314, 15.828], [9.398, 9.617, 19.805], [5.512, 0.869, 25.274], [0.479, 8.241, 17.996], [6.559, 0.83, 21.506], [1.404, 9.619, 24.849], [0.257, 4.371, 25.27], [2.658, 6.123, 23.267], [6.549, 4.487, 21.393], [10.352, 4.438, 19.97], [9.077, 4.27, 21.573], [5.146, 0.938, 20.01], [10.434, 9.62, 23.458], [10.13, 4.176, 17.869], [3.793, 0.945, 21.652], [5.182, 9.62, 23.461], [6.658, 6.119, 24.842], [2.699, 0.873, 25.226], [5.511, 7.869, 25.274], [4.899, 7.711, 19.46], [9.321, 0.87, 23.741], [1.38, 0.528, 20.834], [2.656, 2.624, 23.266], [7.909, 6.124, 23.256], [7.534, 6.256, 21.07], [8.957, 6.136, 19.676], [2.699, 7.872, 25.223], [4.071, 7.87, 23.752], [6.512, 8.109, 20.871], [10.232, 7.721, 19.834], [5.511, 4.37, 25.274], [7.95, 7.871, 25.211], [7.319, 4.304, 17.385], [2.707, 9.57, 21.219], [10.238, 1.006, 19.796], [0.257, 7.869, 25.271], [5.182, 2.62, 23.461], [2.16, 3.505, 17.3], [6.658, 9.619, 24.843], [9.322, 7.87, 23.741], [1.324, 4.403, 21.471], [8.825, 2.658, 19.381], [6.822, -0.226, 19.281], [5.183, 6.119, 23.46], [4.069, 4.37, 23.753], [2.656, 9.626, 23.267], [3.823, 4.225, 21.538], [5.384, 8.109, 15.634], [5.43, 4.608, 16.012], [0.52, 0.444, 16.111], [3.635, 8.09, 15.714], [6.473, 3.851, 14.906], [3.627, 2.441, 19.506], [6.199, 6.088, 19.464], [6.905, -0.274, 17.39], [9.377, 3.295, 15.785], [4.25, 2.682, 15.774], [0.888, 3.914, 16.084], [6.134, 6.549, 16.118], [8.57, 3.121, 17.376], [4.124, 4.42, 13.046], [1.837, 7.786, 16.889], [5.644, 8.57, 17.672], [1.029, 2.014, 15.401], [6.199, 2.662, 19.766], [3.076, 7.799, 18.139], [2.182, 6.322, 13.212], [0.984, 6.065, 19.644], [8.3, 9.28, 17.256], [10.336, 0.903, 17.742], [1.332, 6.152, 16.422], [5.733, 8.075, 13.842], [3.741, 6.002, 19.682], [5.107, 1.03, 17.868], [9.608, 0.152, 15.225], [4.78, 3.972, 17.833], [3.725, 2.203, 17.376], [0.88, 2.69, 19.792]]}, "run_times": ["melt and quench of 2 cells with the learned potential PET-MAD, 64 runs (175 atoms): 2,221 to 6,387 s each on 4 vCPUs (AMD EPYC, Intel Xeon).", "r²SCAN relaxation, 128 runs (175 atoms): 112 to 1,471 s each on 16 vCPUs (AMD EPYC, Intel Xeon).", "HSE06 single point, 4 runs (175 atoms): 628 to 1,194 s each on 16 vCPUs (AMD EPYC, Intel Xeon)."]}